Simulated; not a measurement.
{"formula": "BaAg(SO4)2", "space_group": "P-1", "property": "magnetic ground state among collinear orders", "method": {"name": "r²SCAN", "program": "dft", "known_error": "On insulators without a U in our tests, it told rightly whether a magnet has a net moment or is an antiferromagnet in 124 of 135, missed measured ordered moments by 0.4 μB on average, and gave an order to 9 of 22 that really have none. Its competing phases and elements may have used any of our builds. Put on one zero, their energies agreed within 0.13 meV per atom in nine of ten, but about one magnetic run in fifty ended in another state."}, "notes": ["The moments are spins alone, and a site's is that within a sphere whose radius is about 0.4 of its atom's shortest bond.", "A label such as O1 counts that element's sites, in the structure's order."], "caution": "Some of these results are doubtful; see the notes after them.", "values": {"magnetic_order": "antiferromagnetic", "kind_of_order_is_decided_in_this_method": true, "net_moment_μB_per_formula_unit": 0.0, "site_moments_μB": {"Ag": [0.5, -0.5], "O1": [0.06, -0.06], "O2": [0.08, -0.08]}, "list_of_orders_from_another_structure_or_filling": [{"order": "spins opposed in all of the Ag–Ag pairs at 4.92 Å, all at 5.02 Å, none at 5.06 Å and none at 7.96 Å", "energy_meV_per_magnetic_atom": -6.1}, {"order": "the ground state's order (spins opposed in all of the Ag–Ag pairs at 4.92 Å, none at 5.02 Å, all at 5.06 Å and none at 7.96 Å)", "energy_meV_per_magnetic_atom": -6.1}, {"order": "spins opposed in all of the Ag–Ag pairs at 4.92 Å, all at 5.02 Å, none at 5.06 Å and all at 7.96 Å", "energy_meV_per_magnetic_atom": -5.9}, {"order": "spins opposed in none of the Ag–Ag pairs at 4.92 Å, none at 5.02 Å, none at 5.06 Å and all at 7.96 Å", "energy_meV_per_magnetic_atom": -0.2}, {"order": "parallel spins", "energy_meV_per_magnetic_atom": 0}]}, "structure": {"cell": {"a": 4.922, "b": 5.02, "c": 7.963, "alpha": 87.28, "beta": 72.91, "gamma": 61.12}, "sites": [["Ag", "1a", 0, 0, 0], ["Ba", "1g", 0, 0.5, 0.5], ["S", "2i", 0.4781, 0.7736, 0.2454], ["O", "2i", 0.1926, 0.2509, 0.815], ["O", "2i", 0.2431, 0.0442, 0.179], ["O", "2i", 0.3629, 0.8302, 0.4418], ["O", "2i", 0.4929, 0.4916, 0.1918]], "relaxed_in": "r²SCAN", "starting_structure": "a calculated one from the Alexandria database"}, "ground_state": {"method": "r²SCAN", "program": "dft", "energy_above_hull_meV_per_atom": 25}, "notes_on_the_results": {"notes": ["By their coarse meshes of k-points, the list's energies can be several meV off.", "The runs in the list of orders had another structure, spin state or filling of the orbitals than the ground state, so their energies don't measure the coupling of its spins.", "The crystal's relaxation began in space group R-3 with 12 atoms in the primitive cell, and didn't keep that symmetry.", "Spins are opposed in all of the Ag–Ag pairs at 4.92 Å and in none at 5.02 Å. The spins form alternating (100) layers, 4.1 Å apart.", "This is the lowest state found from 14 collinear starts. The list's distances and energies, per Ag, are from rougher runs with fewer k-points, on one structure close to the final one. With the two compared states relaxed and with the full k-points, this state lies 6.1 meV per Ag below parallel spins. The list leaves out further states, from +0.2 up.", "The starting structure's symmetry leaves electrons in a partly filled degenerate level, so strains that split it were tried too, and led to this state.", "Parallel spins gain 161 meV per Ag on leaving the crystal's symmetry, under which the electrons share a degenerate level's orbitals equally. That comes from filling some of those orbitals rather than others, together with the distortion, and mostly from the filling if the atoms hardly move. The comparison of the orders allows for it.", "Without a U, the gap in r²SCAN of a compound with moments on an open d shell can be several times too narrow."]}}